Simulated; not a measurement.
{"formula": "YbSe2", "space_group": "P4/nmm", "property": "surface energy and work function", "of": {"face": "(1 0 0)", "termination": "half a plane of YbSe2, with YbSe2 at 1.98 Å beneath it as cut"}, "method": {"name": "r²SCAN on a slab", "program": "dft", "known_error": "In our r²SCAN tests on four faces of Fe and Ni, work functions were 0.25 to 1.0 eV too low, and Fe's mean surface energy matched measurement; other magnets' are untested."}, "notes": ["The slab was started in the crystal's magnetic order, and no other was tried at the face.", "Its f electrons can settle in other orbitals than the crystal's, which isn't checked directly. In our tests that moved a metal's surface energy by about 0.1 J/m², and made an oxide's far too high.", "The surface stress is rough: in our test on one face of a metal, it went from 0.8 to 1.9 N/m with the mesh and the thickness.", "The moments are sizes, for each element's outermost atoms, however deep those lie. Each is within a sphere whose radius is about 0.4 of its atom's shortest bond, so a change in that bond at the face changes the value by that alone.", "The cut leaves half of one plane on each side, and a face that ends in a whole plane can have very different values.", "The cut breaks 20.3 Yb–Se (2.89 to 3.20 Å) and 5.8 Se–Se (2.81 Å) bonds per nm², for the two new faces together.", "The slab is bare and stoichiometric. A learned potential (PET-OMat) chose its cut and starting positions, from which r²SCAN relaxed it, with its middle held. A reconstruction may have been missed, and no other thickness was tried.", "The values leave out spin–orbit coupling.", "The remaining notes are on the crystal's structure and ground state.", "r²SCAN binds trivalent Yb too weakly, by about 0.6 eV for each Yb atom beyond its usual error, and divalent YbCl₂ by 0.4, in our tests against measurement. It also puts Yb's filled 4f levels too high, which narrows the gap of a compound of divalent Yb or closes it.", "r²SCAN can give a metal moments that are too large, or that the real one lacks, and can choose the wrong order."], "caution": "Some of these results are doubtful; see the notes after them.", "structure": {"origin_choice": 2, "cell": {"a": 3.977, "c": 8.625}, "sites": [["Yb", "2c", 0.25, 0.25, 0.2897], ["Se", "2a", 0.75, 0.25, 0], ["Se", "2c", 0.25, 0.25, 0.6331]], "relaxed_in": "r²SCAN", "starting_structure": "a calculated one from the Materials Project", "slab": {"atoms": 36, "thickness_A": 11.9, "surface_cell": {"a": 7.99, "b": 9.51, "gamma": 65.2}}}, "values": {"surface_energy_J_per_m2": 0.72, "work_function_eV": 4.64, "tensile_surface_stress_averaged_over_directions_N_per_m": 1.0, "outer_atoms_move_out_from_slab_middle_A": {"Yb": -0.3, "Se": {"least": -0.07, "greatest": 0.12}}, "moment_within_spheres_of_topmost_atoms_μB": {"Yb": 0.5}, "their_moment_within_spheres_in_the_crystal_μB": {"Yb": 0.53}}, "ground_state": {"method": "r²SCAN", "program": "dft", "energy_above_hull_meV_per_atom": 40, "magnetic_order": "ferromagnetic", "kind_of_order_is_decided_in_this_method": false}, "notes_on_the_results": {"notes": ["Relaxed in a learned potential, the crystal itself gains a little by distorting, which may have lowered this surface energy by up to 0.03 J/m².", "Another cut of this face gives 0.86 J/m².", "The remaining notes are on the crystal's structure and ground state.", "Learned potentials relaxed some other structures of this formula and put them higher, and DFT didn't calculate them, so one may still be lower.", "A distortion to a lower symmetry strains the crystal by up to 0.4%, which is averaged out in the structure that is given.", "With an open 4f shell on Yb, the crystal may really have a gap: in our tests r²SCAN left none in NaYbS₂, to which HSE06 gave 2.2 eV.", "Spin–orbit coupling takes the ground state's density of states at the Fermi level from 1.48 to 2.84 per eV per atom. So large a change may come from a sharp peak, and is then unreliable.", "Spin–orbit coupling takes the ground state's largest spin moment from 0.53 to 0.34 μB."]}, "run_times": {"this_property": ["The learned potential PET-OMat, first guess at the structure, which DFT may not use (6 atoms): 9 s on 4 vCPUs (Intel Xeon).", "The learned potential PET-OMat, screening and relaxations of candidate slabs, 3 runs (at most 96 atoms): from 27 s (1 face) to 3.3 min (13 faces) on 16 vCPUs (AMD EPYC), summing to 4.5 min.", "r²SCAN relaxation in a fixed cell, 4 runs (spin-polarised, cell with vacuum): from 36 s (12 atoms, 100 k-points, 4 steps) to 13 min (36 atoms, 20 k-points, 18 steps) on 16 vCPUs (AMD EPYC), summing to 18 min.", "r²SCAN single point, 8 runs (spin-polarised): from 27 s (6 atoms, 1,666 k-points) to 3.3 min (36 atoms, 42 k-points, cell with vacuum) on 16 vCPUs (AMD EPYC), summing to 11 min.", "Together these used 9.1 vCPU-hours.", "These runs were for 4 cuts of its faces together."]}}